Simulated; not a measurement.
{"formula": "NpPtGa5", "space_group": "P4/mmm", "property": "Bader charges", "method": {"name": "r²SCAN, with Bader's analysis of the density", "program": "our DFT code", "known_error": "In our tests on over 100 crystals, our DFT code's and VASP's mean charges of an element differed by 0.01 e in the median, and by about 0.3 e at most, in perchlorates, where our DFT code's match a calculation with all the electrons."}, "notes": ["Sites are numbered by element in the order of the structure's list, and are given only where an element's atoms differ by 0.05 e or more.", "A Bader charge is not an oxidation state: in a salt it's usually smaller, and in an alloy it also counts how the atoms share the space.", "Our own script averages the atoms' charges, and gives any maximum of the density on a bond between two like atoms of a non-metal or metalloid to those atoms.", "Electrons between the atoms, as in an electride, count as an atom's unless the density has a maximum there.", "The values leave out spin–orbit coupling.", "The remaining notes are on the crystal's structure and ground state.", "A partly filled 5f shell has several states in r²SCAN, and a calculation can end in one that is up to 0.1 eV per atom above the lowest, with another gap and another ranking of the magnetic orders. In our tests, r²SCAN's volumes for metals with moments on uranium, plutonium or americium ran from 6% too small to 15% too large.", "The ground state's moments on neptunium are the spins alone, without the orbital moments that spin–orbit coupling brings. The real moments on neptunium, and their order, may be quite different, and in many such metals they vanish.", "DFT can miss strong correlation in the 5f bands of neptunium, so the real states at the Fermi level may be quite different.", "r²SCAN can give a metal moments that are too large, or that the real one lacks, and can choose the wrong order."], "structure": {"cell": {"a": 4.334, "c": 6.867}, "sites": [["Np", "1a", 0, 0, 0], ["Pt", "1b", 0, 0, 0.5], ["Ga", "1c", 0.5, 0.5, 0], ["Ga", "4i", 0, 0.5, 0.2978]], "relaxed_in": "r²SCAN", "starting_structure": "a calculated one from the Alexandria database"}, "values": {"mean_charges_e": {"Np": 1.17, "Pt": -1.43, "Ga": 0.05}, "charges_of_unlike_sites_e": {"Ga1": -0.33, "Ga2": 0.15}, "mean_basin_volumes_Å3": {"Np": 20.3, "Pt": 22.9, "Ga": 17.2}}, "ground_state": {"method": "r²SCAN", "program": "our DFT code", "energy_above_hull_meV_per_atom": 0, "magnetic_order": "antiferromagnetic"}, "run_times": {"this_property": ["Our DFT code, r²SCAN single point with Bader charges (14 atoms, 320 k-points, spin-polarised): 63 s on 16 vCPUs (Intel Xeon)."]}}